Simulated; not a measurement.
{"formula": "RbPCl4", "space_group": "C2/m", "property": "spin–orbit splittings at the band edges", "method": {"name": "r²SCAN with spin–orbit coupling", "program": "dft", "known_error": "In our tests on 11 semiconductors with no atom heavier than tellurium, r²SCAN's split-off energies were typically 5% under the measured ones (in Carrier and Wei, arXiv:cond-mat/0403409), while its gaps are usually too narrow, and its spin splittings have had only one test against measurement (Sakano et al., arXiv:1205.3005)."}, "notes": ["The bands, and so the gap, were made self-consistent with spin–orbit coupling, with no atom moved.", "The crystal has an inversion, which with time reversal keeps every level twofold, so no band's spins are split.", "Coordinates of k are in the reciprocal axes of the conventional cell.", "The remaining notes are on the crystal's structure and ground state.", "The gap of a halide in r²SCAN+rVV10 is typically 25 to 35% too narrow, by our tests."], "caution": "The crystal's structure or ground state is in some doubt; see the notes after the results.", "values": {"r²SCAN_gap_without_the_coupling_eV": 3.57, "r²SCAN_gap_with_the_coupling_eV": 3.56, "valence_top_at": "zone-boundary point k = (0, 0, 0.5)", "conduction_bottom_at": "zone-boundary point k = (1, 0, 0)", "valence_spin_splitting_meV": 0, "valence_spin_splitting_coefficient_α_eV_Å": 0, "conduction_spin_splitting_meV": 0, "conduction_spin_splitting_coefficient_α_eV_Å": 0}, "structure": {"cell": {"a": 9.262, "b": 7.544, "c": 11.55, "beta": 109.33}, "sites": [["Rb", "4i", 0.1817, 0, 0.8848], ["P", "4i", 0.4635, 0, 0.7546], ["Cl", "4g", 0, 0.2636, 0], ["Cl", "4i", 0.3016, 0, 0.1909], ["Cl", "8j", 0.0798, 0.2874, 0.3683]], "relaxed_in": "r²SCAN+rVV10", "starting_structure": "a calculated one from the Alexandria database"}, "ground_state": {"method": "r²SCAN+rVV10", "program": "dft", "energy_above_hull_meV_per_atom": 60, "magnetic_order": "none"}, "notes_on_the_results": {"notes": ["Without the coupling, neither edge is a threefold level that lies clear of the other bands, so no split-off energy is given.", "The remaining notes are on the crystal's structure and ground state.", "The crystal's relaxation moved far from the starting structure."]}, "run_times": {"this_property": ["r²SCAN single point, 2 runs (12 atoms): 9 s (30 k-points) and 24 s (120 k-points) on 4 vCPUs (Intel Xeon).", "r²SCAN single point with band energies (12 atoms, 30 k-points, bands at 78 k-points): 20 s on 16 vCPUs (Intel Xeon).", "r²SCAN single point with band energies (12 atoms, 30 k-points, bands at 35 k-points): 19 s on 4 vCPUs (Intel Xeon).", "r²SCAN+SOC single point with band energies (12 atoms, 30 k-points, with a search for the band edges over many further k-points): 19 s on 16 vCPUs (Intel Xeon).", "Together these used 14 vCPU-minutes."]}}